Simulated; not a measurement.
{"formula": "HfZrO4", "space_group": "P-1", "property": "a dopant's or impurity's charge states, levels and formation energy", "of": {"defect": "interstitial Ag"}, "series": ["Guests between the atoms in HfZrO4 (P-1)", "Ag between the atoms in different crystals"], "results": {"r²SCAN": {"method": {"name": "r²SCAN supercell at one k-point, searched from several starting structures in PBEsol, corrected for its size, and set against HSE06's band edges, with the energies of the states that are stable or nearly so from a larger supercell of 144 atoms", "program": "VASP 6.6.1 for the supercells and the alignment of the band edges, and our DFT code for the host's permittivities, gap in HSE06 and competing phases, with our own scripts for the search, the relaxations and the size correction", "known_error": "As it's run here, against 10 measured levels of interstitials (all in Si or Ge), this method was 0.08 eV off on average, or 7% of the gap (18% at worst), where guessing mid-gap is 27% off. Any that it didn't find in the gap (2) count as at its edge. That passed our mark. As it's run here, against 33 measured levels of 4d and 5d metals on a site (21 in Si or Ge), this method was 0.18 eV off on average, or 14% of the gap (35% at worst), and mostly too high, where guessing mid-gap is 26% off. Any that it didn't find in the gap (5) count as at its edge. That passed our mark. The tests of the method as it's run here weren't blind: the calculation, and our rules for which values count, were refined after results on those cases had been seen, though nothing was fitted to them. Formation energies were checked only for 8 interstitial 3d metals in Si, and were 0.43 eV (16%) from measured ones on average, and mostly too low.", "formation_energies": "They are VASP's, all lowered by 0.03 eV, which is our DFT code's difference from it on single points at a charge of +1, each with its own elements. That is because VASP's PAW files here are lighter."}, "values": {"host_band_gap_in_HSE06_eV": 5.38, "stable_charges": [3, 2, 1, -1], "further_charges_may_be_stable": true, "transition_levels": [{"charges": "+3/+2", "above_valence_band_eV": 1.29, "below_conduction_band_eV": 4.09}, {"charges": "+2/+1", "above_valence_band_eV": 1.63, "below_conduction_band_eV": 3.75}, {"charges": "+1/-1", "above_valence_band_eV": 4.57, "below_conduction_band_eV": 0.81}], "formation_energy_with_fermi_level_at_valence_band_top_eV": {"+3": -1.48, "+2": -0.2, "+1": 1.44, "0": 6.13, "-1": 10.57}, "formation_energy_with_fermi_level_in_mid_gap_eV": 4.13, "growth_for_these_energies": {"favours_the_defect": "most", "chemical_potentials_from_elements_at_0_K_eV": {"Ag": 0.0}, "in_equilibrium_with": ["elemental Ag"]}, "unpaired_electrons": {"+3": 0, "+2": 1, "+1": 0, "-1": 0}, "capture_of_a_carrier": {"charge_before": 2, "captures": "electron", "zero_phonon_line_eV": 3.75, "relaxation_energy_eV": 1.3, "mean_phonon_energy_meV": null, "huang_rhys_factor": null, "classical_barrier_to_nonradiative_capture_eV": null, "emission_peak_if_radiative_eV": 2.45, "emission_width_at_300_K_eV": null}}, "bader_charges": {"method": "Bader's partition of r²SCAN's density in our DFT code, on VASP's structures and spins, in units of e. They are usually much smaller than formal charges.", "by_the_cell's_charge": {"+3": {"guest": 1.07, "nearest_neighbours": [{"element": "O", "count": 4, "mean_charge": -1.15, "in_the_perfect_crystal": -1.33}]}, "+2": {"guest": 0.82, "nearest_neighbours": [{"element": "O", "count": 4, "mean_charge": -1.23, "in_the_perfect_crystal": -1.33}]}, "+1": {"guest": 0.53, "nearest_neighbours": [{"element": "Hf", "count": 1, "mean_charge": 2.67, "in_the_perfect_crystal": 2.73}, {"element": "O", "count": 5, "mean_charge": -1.31, "in_the_perfect_crystal": -1.34}]}, "−1": {"guest": -0.21, "nearest_neighbours": [{"element": "Zr", "count": 1, "mean_charge": 2.54, "in_the_perfect_crystal": 2.69}, {"element": "O", "count": 4, "mean_charge": -1.34, "in_the_perfect_crystal": -1.35}]}, "−2": {"guest": -0.32, "nearest_neighbours": [{"element": "Zr", "count": 2, "mean_charge": 2.4, "in_the_perfect_crystal": 2.69}, {"element": "O", "count": 4, "mean_charge": -1.35, "in_the_perfect_crystal": -1.35}]}}}, "second_code": {"method": "Our DFT code repeated the stable states in r²SCAN as single points on VASP's structures and spins, with its own PAW files and its own energies of the elements. It then searched each for a lower electronic state, with the spin free and the atoms held. The structures, the band edges, any change in a larger supercell and any hydrogen-like estimate are taken from the first calculation, so those aren't checked.", "levels_above_valence_band": {"(+3/+2)": {"VASP_eV": 1.29, "dft_eV": 1.32, "difference_as_percent_of_the_gap": 0.7}, "(+2/+1)": {"VASP_eV": 1.63, "dft_eV": 1.66, "difference_as_percent_of_the_gap": 0.5}, "(+1/−1)": {"VASP_eV": 4.57, "dft_eV": 4.58, "difference_as_percent_of_the_gap": 0.3}}, "formation_energy_from_the_elements_in_mid_gap": {"VASP_eV": 4.15, "dft_eV": 4.12, "difference_as_percent": -0.7}, "search_by_charge": {"+3": "It found no state more than 0.05 eV lower.", "+2": "It found no state more than 0.05 eV lower.", "+1": "It found no state more than 0.05 eV lower.", "−1": "It found no state more than 0.05 eV lower.", "−2": "It found no state more than 0.05 eV lower."}}, "g0w0": {"method": "Our DFT code ran G₀W₀ from r²SCAN, without spin–orbit coupling, on the host's own cell, with a k-mesh of 3×3×3, and on the defect's closed shells, with the supercell's 72 sites and one k-point. A closed shell's quasiparticle gives the level with the atoms held, and our own code corrects that for the cell's size, taking its charge as a point. VASP's energy of the relaxation that follows is added where an electron leaves, and subtracted where one arrives. A level that takes several electrons at once is the mean of its steps. These levels weren't converged in the cell's size or checked against measurements, and a d or f level can depend strongly on the functional from which G₀W₀ starts.", "host's_gap_eV": 5.74, "levels": {"(+3/+2)": {"r²SCAN's_level_as_percent_of_HSE06's_gap": 24, "G₀W₀'s_level_above_its_valence_band_eV": 1.11, "as_percent_of_its_gap": 19, "steps": [{"from_charge": 3, "to_charge": 2, "G₀W₀'s_level_with_the_atoms_held_eV": 2.11, "r²SCAN's_relaxation_energy_eV": 1.0}]}, "(+2/+1)": {"r²SCAN's_level_as_percent_of_HSE06's_gap": 30, "G₀W₀'s_level_above_its_valence_band_eV": 1.44, "as_percent_of_its_gap": 25, "steps": [{"from_charge": 1, "to_charge": 2, "G₀W₀'s_level_with_the_atoms_held_eV": 0.3, "r²SCAN's_relaxation_energy_eV": 1.15, "change_in_a_larger_supercell_eV": -0.01}]}, "(+1/−1)": {"r²SCAN's_level_as_percent_of_HSE06's_gap": 85, "G₀W₀'s_level_above_its_valence_band_eV": 4.8, "as_percent_of_its_gap": 84, "steps": [{"from_charge": 1, "to_charge": 0, "G₀W₀'s_level_with_the_atoms_held_eV": 5.59, "r²SCAN's_relaxation_energy_eV": 0.59, "change_in_a_larger_supercell_eV": 0.03}, {"from_charge": -1, "to_charge": 0, "G₀W₀'s_level_with_the_atoms_held_eV": 3.35, "r²SCAN's_relaxation_energy_eV": 1.18, "change_in_a_larger_supercell_eV": 0.04}]}}}}, "HSE06": {"method": {"name": "HSE06 supercell at one k-point, with the atoms relaxed from where r²SCAN left them after a search in PBEsol, and corrected for its size, with r²SCAN's changes of energy in a larger supercell of 144 atoms", "program": "Our DFT code, after the semilocal runs in VASP 6.6.1, with our own scripts for the search, the relaxations and the size correction", "known_error": "As it's run here, against 9 measured levels of interstitials (all in Si or Ge), this method was 0.13 eV off on average, or 12% of the gap (28% at worst), where guessing mid-gap is 26% off. Any that it didn't find in the gap (2) count as at its edge. That missed our pass mark, since it lacked over a fifth of the levels. It gave no value for 1 more. As it's run here, against 33 measured levels of 4d and 5d metals on a site (21 in Si or Ge), this method was 0.12 eV off on average, or 10% of the gap (32% at worst), and mostly too high, where guessing mid-gap is 26% off. Any that it didn't find in the gap (6) count as at its edge. That passed our mark. The tests of the method as it's run here weren't blind: the calculation, and our rules for which values count, were refined after results on those cases had been seen, though nothing was fitted to them."}, "values": {"host_band_gap_eV": 5.45, "stable_charges": [3, 2, 1, -1], "further_charges_may_be_stable": true, "transition_levels": [{"charges": "+3/+2", "above_valence_band_eV": 1.19, "below_conduction_band_eV": 4.26}, {"charges": "+2/+1", "above_valence_band_eV": 1.56, "below_conduction_band_eV": 3.89}, {"charges": "+1/-1", "above_valence_band_eV": 4.71, "below_conduction_band_eV": 0.74}], "capture_of_a_carrier": {"charge_before": 2, "captures": "electron", "zero_phonon_line_eV": 3.89, "relaxation_energy_eV": 1.43, "mean_phonon_energy_meV": null, "huang_rhys_factor": null, "classical_barrier_to_nonradiative_capture_eV": null, "emission_peak_if_radiative_eV": 2.46, "emission_width_at_300_K_eV": null}}}, "DD-RSH-CAM": {"method": {"name": "DD-RSH-CAM supercell at one k-point, with the atoms relaxed from where r²SCAN left them after a search in PBEsol, and corrected for its size, with r²SCAN's changes of energy in a larger supercell of 144 atoms", "program": "Our DFT code, after the semilocal runs in VASP 6.6.1, with our own scripts for the search, the relaxations and the size correction", "known_error": "As it's run here, against 9 measured levels of interstitials (all in Si or Ge), this method was 0.23 eV off on average, or 20% of the gap (54% at worst), and mostly too high, where guessing mid-gap is 26% off. Any that it didn't find in the gap (2) count as at its edge. That missed our pass mark, since it lacked over a fifth of the levels. It gave no value for 1 more. As it's run here, against 31 measured levels of 4d and 5d metals on a site (21 in Si or Ge), this method was 0.17 eV off on average, or 13% of the gap (32% at worst), and mostly too high, where guessing mid-gap is 25% off. Any that it didn't find in the gap (6) count as at its edge. That passed our mark. It gave no value for 2 more. The tests of the method as it's run here weren't blind: the calculation, and our rules for which values count, were refined after results on those cases had been seen, though nothing was fitted to them."}, "values": {"host_band_gap_eV": 6.53, "stable_charges": [3, 2, 1, -1], "further_charges_may_be_stable": true, "transition_levels": [{"charges": "+3/+2", "above_valence_band_eV": 1.66, "below_conduction_band_eV": 4.87}, {"charges": "+2/+1", "above_valence_band_eV": 2.17, "below_conduction_band_eV": 4.36}, {"charges": "+1/-1", "above_valence_band_eV": 5.49, "below_conduction_band_eV": 1.04}], "capture_of_a_carrier": {"charge_before": 2, "captures": "electron", "zero_phonon_line_eV": 4.36, "relaxation_energy_eV": 1.53, "mean_phonon_energy_meV": null, "huang_rhys_factor": null, "classical_barrier_to_nonradiative_capture_eV": null, "emission_peak_if_radiative_eV": 2.83, "emission_width_at_300_K_eV": null}}}}, "agreement": "The functionals r²SCAN, HSE06 and DD-RSH-CAM agree that this defect can turn positive (a donor level) or negative (an acceptor level), and that it is stable at a charge of +3, +2, +1 and −1. A level counts here however deep it is, and needn't dope the crystal. Further charges may be stable in each. Of the levels that can be compared, (+2/+1) differs most: r²SCAN, HSE06 and DD-RSH-CAM put it 30%, 29% and 33% of the way up their gaps, and differ by 4% of the gap. These results aren't independent: the hybrids start from r²SCAN's structures and spins, or from each other's, and try no other charge, and r²SCAN takes HSE06's band edges.", "formation_energy_from_the_elements_in_mid_gap": {"about": "The guest comes from its element at 0 K, and any atom that it replaces returns to its own, so no compound limits their chemical potentials. The Fermi level is in the middle of HSE06's gap, and each method has its own lowest charge there. The elements have r²SCAN's structures and magnetic orders in each method, but for weak moments and moves worth under 0.05 eV, and any change that r²SCAN found in a larger supercell is added in each. Unless it's noted otherwise, the r²SCAN and rev-vdW-DF2 values are VASP's, shifted by our DFT code's difference from it on single points in r²SCAN. The HSE06 value comes from the same code and supercells as its levels, with no dispersion forces. The rev-vdW-DF2 value comes from single points in VASP on r²SCAN's structures and spins, at each charge within 0.5 eV of the lowest in r²SCAN. HSE06's and rev-vdW-DF2's formation energies haven't been checked against measurements.", "r²SCAN": {"program": "VASP, shifted towards our DFT code", "charge": 1, "energy_eV": 4.12}, "HSE06": {"program": "our DFT code", "charge": 1, "energy_eV": 4.28, "by_charge_with_fermi_level_at_valence_band_top_eV": {"+3": -1.19, "+2": 0.0, "+1": 1.56, "−1": 10.98}}, "rev-vdW-DF2": {"program": "VASP, shifted towards our DFT code", "charge": 1, "energy_eV": 4.05}, "agreement": {"on_the_sign": "they agree", "spread_eV": 0.23, "spread_as_percent_of_the_mean_size": 6}}, "explaining_quantities": {"about": "These are for the first supercell, and the charges that came out stable, except those whose energy is only an estimate. Each functional relaxes from the last one's structure, and stops once it's predicted to gain under 8 meV more (16 in r²SCAN, after its first step), so distances may be a few hundredths of an Å off its own minimum, or still the last one's. One k-point can split bonds that should be equal, by as much as 6% for a soft centre in a narrow gap, and so a splitting of that size doesn't show a real distortion. A guest's move off its site may be false too. Orbitals are Kohn–Sham ones at the supercell's one k-point, which misses the band edges, and count from that functional's own valence-band top with no correction for the cell's charge, so they aren't transition levels. The nearest atoms needn't all be bonded.", "host_band_edges_on_r²SCAN's_structure_with_the_mean_potentials_aligned": {"r²SCAN": {"valence_band_top_eV": 0.0, "conduction_band_bottom_eV": 4.29}, "HSE06": {"valence_band_top_eV": -0.7, "conduction_band_bottom_eV": 4.68}}, "host_static_permittivity_in_r²SCAN_principal_values": [15.5, 19.6, 21.4], "r²SCAN": {"moments_and_shares": "within VASP's atomic spheres", "by_charge": {"+3": {"no_atom_moved_in_this_functional": true, "nearest_atoms_Å": {"O": [1.98, 1.98, 1.98, 1.98]}, "largest_move_of_a_host_atom_Å": 0.35, "the_cell's_moment_μB": 0, "highest_filled_orbital": {"eV": -0.15, "percent_on_the_guest": 0}, "lowest_empty_orbital": {"eV": 1.29, "percent_on_the_guest": 41}}, "+2": {"no_atom_moved_in_this_functional": true, "nearest_atoms_Å": {"O": [2.08, 2.08, 2.1, 2.1], "Hf": [2.59, 2.59]}, "largest_move_of_a_host_atom_Å": 0.31, "the_cell's_moment_μB": 1, "moment_on_the_guest_μB": 0.37, "highest_filled_orbital": {"eV": 0.76, "percent_on_the_guest": 38}, "lowest_empty_orbital": {"eV": 1.7, "percent_on_the_guest": 44}}, "+1": {"nearest_atoms_Å": {"O": [2.13, 2.16, 2.2, 2.42, 2.43, 2.65], "Hf": [2.59, 2.65]}, "largest_move_of_a_host_atom_Å": 0.36, "the_cell's_moment_μB": 0, "highest_filled_orbital": {"eV": 0.63, "percent_on_the_guest": 39}, "lowest_empty_orbital": {"eV": 4.35, "percent_on_the_guest": 8}}, "-1": {"nearest_atoms_Å": {"O": [2.13, 2.34, 2.49, 2.59], "Zr": [2.59, 2.64]}, "largest_move_of_a_host_atom_Å": 0.91, "the_cell's_moment_μB": 0, "highest_filled_orbital": {"eV": 2.85, "percent_on_the_guest": 26}, "lowest_empty_orbital": {"eV": 4.3, "percent_on_the_guest": 6}}, "-2": {"is_settled": false, "nearest_atoms_Å": {"O": [2.17, 2.42, 2.54, 2.64], "Zr": [2.55, 2.63], "Hf": [2.67]}, "largest_move_of_a_host_atom_Å": 1.03, "the_cell's_moment_μB": 1, "moment_on_the_guest_μB": 0.06, "highest_filled_orbital": {"eV": 3.84, "percent_on_the_guest": 10}, "lowest_empty_orbital": {"eV": 4.42, "percent_on_the_guest": 6}}}}, "HSE06": {"moments_and_shares": "Hirshfeld's and Voronoi's, in our DFT code", "by_charge": {"+3": {"nearest_atoms_Å": {"O": [1.95, 1.95, 1.95, 1.95]}, "largest_move_of_a_host_atom_Å": 0.37, "the_cell's_moment_μB": 0, "highest_filled_orbital": {"eV": -0.16, "percent_on_the_guest": 0}, "lowest_empty_orbital": {"eV": 2.65, "percent_on_the_guest": 36}}, "+2": {"nearest_atoms_Å": {"O": [2.07, 2.07, 2.07, 2.07]}, "largest_move_of_a_host_atom_Å": 0.33, "the_cell's_moment_μB": 1, "moment_on_the_guest_μB": 0.4, "highest_filled_orbital": {"eV": 0.77, "percent_on_the_guest": 30}, "lowest_empty_orbital": {"eV": 3.01, "percent_on_the_guest": 41}}, "+1": {"nearest_atoms_Å": {"O": [2.13, 2.14, 2.2, 2.4, 2.43, 2.66], "Hf": [2.58, 2.66]}, "largest_move_of_a_host_atom_Å": 0.35, "the_cell's_moment_μB": 0, "highest_filled_orbital": {"eV": 0.62, "percent_on_the_guest": 30}, "lowest_empty_orbital": {"eV": 5.49, "percent_on_the_guest": 8}}, "-1": {"nearest_atoms_Å": {"O": [2.12, 2.33, 2.49, 2.61], "Zr": [2.6, 2.64]}, "largest_move_of_a_host_atom_Å": 0.9, "the_cell's_moment_μB": 0, "highest_filled_orbital": {"eV": 3.35, "percent_on_the_guest": 25}, "lowest_empty_orbital": {"eV": 5.42, "percent_on_the_guest": 7}}, "-2": {"is_settled": false, "nearest_atoms_Å": {"O": [2.15, 2.41, 2.53, 2.67], "Zr": [2.56, 2.63], "Hf": [2.68]}, "largest_move_of_a_host_atom_Å": 1.03, "the_cell's_moment_μB": 1, "moment_on_the_guest_μB": 0.09, "highest_filled_orbital": {"eV": 4.45, "percent_on_the_guest": 10}, "lowest_empty_orbital": {"eV": 5.55, "percent_on_the_guest": 8}}}}, "DD-RSH-CAM": {"moments_and_shares": "Hirshfeld's and Voronoi's, in our DFT code", "by_charge": {"+3": {"nearest_atoms_Å": {"O": [1.94, 1.94, 1.95, 1.95]}, "largest_move_of_a_host_atom_Å": 0.37, "the_cell's_moment_μB": 0, "highest_filled_orbital": {"eV": -0.16, "percent_on_the_guest": 0}, "lowest_empty_orbital": {"eV": 3.79, "percent_on_the_guest": 37}}, "+2": {"nearest_atoms_Å": {"O": [2.05, 2.05, 2.07, 2.07]}, "largest_move_of_a_host_atom_Å": 0.32, "the_cell's_moment_μB": 1, "moment_on_the_guest_μB": 0.42, "highest_filled_orbital": {"eV": 0.6, "percent_on_the_guest": 26}, "lowest_empty_orbital": {"eV": 4.34, "percent_on_the_guest": 42}}, "+1": {"nearest_atoms_Å": {"O": [2.13, 2.14, 2.21, 2.35, 2.45, 2.65], "Hf": [2.57]}, "largest_move_of_a_host_atom_Å": 0.35, "the_cell's_moment_μB": 0, "highest_filled_orbital": {"eV": 0.61, "percent_on_the_guest": 27}, "lowest_empty_orbital": {"eV": 6.59, "percent_on_the_guest": 7}}, "-1": {"nearest_atoms_Å": {"O": [2.12, 2.33, 2.48, 2.62], "Zr": [2.6, 2.64]}, "largest_move_of_a_host_atom_Å": 0.87, "the_cell's_moment_μB": 0, "highest_filled_orbital": {"eV": 3.77, "percent_on_the_guest": 26}, "lowest_empty_orbital": {"eV": 6.49, "percent_on_the_guest": 7}}, "-2": {"is_settled": false, "nearest_atoms_Å": {"O": [2.15, 2.42, 2.53, 2.67], "Zr": [2.57, 2.63], "Hf": [2.68]}, "largest_move_of_a_host_atom_Å": 0.99, "the_cell's_moment_μB": 1, "moment_on_the_guest_μB": 0.08, "highest_filled_orbital": {"eV": 4.82, "percent_on_the_guest": 10}, "lowest_empty_orbital": {"eV": 6.61, "percent_on_the_guest": 8}}, "-3": {"is_settled": false, "nearest_atoms_Å": {"O": [2.19, 2.58, 2.6, 2.65], "Zr": [2.57, 2.65], "Hf": [2.63]}, "largest_move_of_a_host_atom_Å": 1.16, "the_cell's_moment_μB": 0, "highest_filled_orbital": {"eV": 5.08, "percent_on_the_guest": 12}, "lowest_empty_orbital": {"eV": 6.71, "percent_on_the_guest": 7}}}}}, "structure": {"host": {"relaxed_in": "r²SCAN", "relaxed_by": "our DFT code", "cell": {"a": 5.133, "b": 5.204, "c": 5.312, "alpha": 89.89, "beta": 80.57, "gamma": 89.85}, "sites": [["Hf", "2i", 0.2229, 0.4587, 0.2084], ["Zr", "2i", 0.2246, 0.0427, 0.7095], ["O", "2i", 0.0505, 0.7554, 0.9784], ["O", "2i", 0.052, 0.7403, 0.4782], ["O", "2i", 0.4289, 0.167, 0.3435], ["O", "2i", 0.4318, 0.3345, 0.8447]], "starting_structure": "an ordered model of a disordered alloy, made by putting other elements into a structure from the Materials Project or the Crystallography Open Database and relaxing it with the learned potential PET-OMat"}, "defect_in_r²SCAN": {"supercell_vectors_Å": [[-6.006, 5.199, -5.218], [-6.042, -5.209, -5.214], [-3.35, 0.023, 10.493]], "the_16_nearest_atoms_from_the_guest_by_charge_Å": {"+3": [["O", -0.07, 0.89, -1.76], ["O", 0.06, -0.88, 1.77], ["O", 0.55, 1.7, 0.87], ["O", -0.55, -1.69, -0.87], ["Hf", 1.98, 0.21, 1.71], ["Hf", -1.99, -0.19, -1.7], ["O", 2.35, -1.23, 0.15], ["O", -2.36, 1.24, -0.14], ["Zr", -1.33, -2.49, 1.12], ["Zr", 1.33, 2.5, -1.12], ["O", -2.84, -1.25, 0.08], ["O", 2.84, 1.26, -0.07], ["Zr", 1.29, -2.85, -1.12], ["Zr", -1.3, 2.86, 1.12], ["O", 1.84, -1.31, -2.49], ["O", -1.85, 1.32, 2.49]], "+2": [["O", 0.07, -0.93, 1.86], ["O", -0.07, 0.93, -1.86], ["O", -0.61, -1.78, -0.92], ["O", 0.6, 1.78, 0.92], ["Hf", 1.93, 0.21, 1.71], ["Hf", -1.94, -0.2, -1.71], ["O", 2.34, -1.23, 0.15], ["O", -2.35, 1.24, -0.14], ["Zr", -1.31, -2.46, 1.11], ["Zr", 1.3, 2.46, -1.11], ["O", 2.84, 1.25, -0.08], ["O", -2.85, -1.24, 0.09], ["Zr", 1.25, -2.85, -1.13], ["Zr", -1.26, 2.85, 1.13], ["O", 1.84, -1.31, -2.49], ["O", -1.85, 1.31, 2.49]], "+1": [["O", -0.64, 1.36, -1.51], ["O", -1.24, -1.68, -0.52], ["O", 1.87, -0.96, 0.63], ["O", -0.5, -0.61, 2.29], ["O", 0.05, 2.02, 1.34], ["Hf", 1.3, 0.53, 2.18], ["O", 1.34, -1.07, -2.02], ["Hf", -2.38, 0.09, -1.18], ["Zr", 0.69, -2.66, -0.7], ["O", 2.36, 1.55, 0.37], ["Zr", 0.76, 2.72, -0.63], ["Hf", 2.97, 0.06, -1.07], ["Zr", -1.78, -2.14, 1.57], ["O", -2.85, 1.52, 0.33], ["O", 1.82, 1.57, -2.25], ["Hf", 0.27, 0.51, -3.29]], "-1": [["O", 1.28, -1.69, 0.18], ["O", -1.87, -1.04, -0.95], ["O", -1.31, -1.16, 1.78], ["O", 0.98, 1.86, 1.5], ["Zr", 2.43, 0.22, 0.87], ["Zr", -1.13, 0.57, -2.32], ["O", 0.65, -0.58, -2.54], ["Hf", -0.55, 2.65, 0.31], ["Hf", -0.66, -2.64, 0.38], ["O", 0.07, 2.21, -1.7], ["Zr", -2.83, 0.11, 0.74], ["O", -2.35, 1.66, -0.71], ["Zr", -0.14, 0.62, 2.96], ["O", 1.54, -0.52, 2.63], ["O", -1.75, 1.65, 2.0], ["Hf", 1.86, -2.09, -1.83]], "-2, not settled": [["O", 1.24, -1.77, 0.15], ["O", -1.89, -1.16, -0.96], ["O", -1.33, -1.24, 1.77], ["Zr", 2.39, 0.15, 0.88], ["Zr", -1.15, 0.47, -2.32], ["O", 1.0, 1.9, 1.54], ["Hf", -0.54, 2.59, 0.31], ["O", 0.64, -0.67, -2.58], ["O", 0.07, 2.15, -1.71], ["Hf", -0.67, -2.7, 0.35], ["Zr", -2.84, 0.03, 0.72], ["O", -2.37, 1.57, -0.71], ["Zr", -0.11, 0.52, 2.9], ["O", -1.77, 1.58, 1.98], ["O", 1.59, -0.58, 2.71], ["Hf", 1.84, -2.16, -1.84]]}}}, "notes": {"on all the methods": ["Charges from +3 to −3 were calculated, in a supercell of 72 atoms whose images lie 9.5 Å apart. There, at one mean-value k-point, away from Γ, VASP relaxed 236 defect structures with PBEsol, and then, with r²SCAN, the best at each charge that the defect held. A relaxation stops, often at its first step in the second functional, once it is predicted to gain under 4 meV more in the first or 8 meV in the second (16 after its first step), and that gain is counted. One that runs out of steps may have up to 50 meV left. The size correction (after Kumagai and Oba) uses a static permittivity of 16 to 21 by axis. Of the structures in PBEsol, 160 began from random places, at charges of +3, +2, +1, 0, −1, −2 and −3, and nine of these came to no usable end. An earlier best structure at each such charge was also relaxed further in PBEsol, towards a tolerance of 0.2 meV. Where PBEsol left other forms near the best there, the lowest few were relaxed in r²SCAN too. Last, seven in PBEsol began from the best structure of a nearby charge. That stage found no clearly lower state that is counted. Since the first supercell's size can decide between close structures, three more of them, at charges of +3, +2 and −1, were relaxed in r²SCAN in a larger one too. No clearly lower state came of that.", "No charge more positive than +3 was calculated, though it may reach one, so a level may be missing, and the formation energy too high.", "Only its likeliest places and some random ones were calculated, so a lower one may have been missed.", "A guest that takes a host atom's site, and leaves that atom between the others, can count as this defect too, but the search often misses such forms. The values aren't compared with those of the two as separate defects, which may cost less.", "Only the nearest neighbours are listed, so longer bonds may be left out.", "Every value leaves out spin–orbit coupling, which in r²SCAN hardly changes the host's gap.", "The host was relaxed with its symmetry kept. On a coarser k-mesh that both codes took, VASP's gap with the supercell's PAW files differs from our DFT code's in HSE06 by −0.027 eV (−0.5%), and in DD-RSH-CAM by −0.047 eV (−0.7%). The conduction-band bottom is set by our DFT code's gap, so depths below it from VASP's cells would change by as much against VASP's own.", "DD-RSH-CAM's share of exact exchange comes from the electronic permittivity in r²SCAN, and wasn't made self-consistent. Fitted to the screening in the random-phase approximation on r²SCAN's bands, its inverse range is 1.49 Å⁻¹.", "The search can still miss a lower structure. In 91 settled defects of a random sample, twelve further random starting structures at each charge that they held lowered the least energy at some Fermi level by over 0.1 eV in 11, in r²SCAN's first supercell. The median of those falls was 0.4 eV (17% of the gap), and the largest 1.9 eV. Counting unstable charges too, 27 of 424 states fell by over 0.1 eV. This record's search had one more round than was tested there, and how often that still misses a structure wasn't measured.", "To scale any error here, 0.1 eV is 1.9% of this crystal's gap in HSE06. The tests and other runs of ours that the methods' notes cite mostly used earlier builds of the programs."], "on r²SCAN": ["Aligned by the mean electrostatic potential, HSE06's valence-band top lies 0.70 eV below r²SCAN's, and its conduction-band bottom 0.39 eV above r²SCAN's, whose gap is 4.29 eV with the supercell's settings. Unless it is said below, a deep level stays put while those edges move, so its depth changes by that edge's shift.", "With r²SCAN, VASP also relaxed the states that are stable or nearly so in a larger supercell, of 144 atoms whose images lie 12.4 Å apart, and corrected them likewise. That changed their energies by 0.00 eV at +3, 0.00 eV at +2, 0.00 eV at +1, +0.03 eV at 0, +0.07 eV at −1, +0.07 eV at −2 and +0.11 eV at −3. The results include those changes, while the structures and the relaxation that follows a capture are the first cell's. Any other charge takes the change of the nearest one that was repeated. Counting from the valence-band top, the first cell alone gave (+3/+2) at 1.29 eV; (+2/+1) at 1.64 eV; (+1/−1) at 4.53 eV; (−1/−2) at 5.03 eV; (−2/−3) at 5.38 eV. Not all of that is settled.", "The level (+1/−1) takes more than one electron at once (negative U), and there the charge 0 lies 0.13 eV higher.", "At a charge of +1, it has 5 O at 2.13 to 2.43 Å and 1 Hf at 2.59 Å. At a charge of +2, with one unpaired electron and 36% of the atoms' spin on one Ag, it has 4 O at 2.09 Å. At a charge of +3, it has 4 O at 1.98 Å. At a charge of −1, it has 4 O at 2.13 to 2.59 Å and 1 Zr at 2.59 Å, and one O atom has moved 0.9 Å away from it. At a charge of −2, with one unpaired electron and 59% of the atoms' spin on two Zr, it has 4 O at 2.17 to 2.64 Å and 2 Zr at 2.55 to 2.63 Å, and one O atom has moved 1.0 Å away from it.", "At a charge of +2 the defect can capture an electron from the conduction-band bottom, which frees 3.75 eV. The atoms then move, by 8.3 amu^½ Å in mass-weighted distance, and give 1.30 eV to phonons, so the emission peaks at 2.45 eV. Of that relaxation, 0.33 eV is the correction for the cell's size, mostly for the ions' polarisation beyond it. The motion and its forces are only those within the cell. Any error in HSE06's gap passes into these energies. So this capture's relaxation probably includes a step from one well to another, which one pair of parabolas doesn't describe, and no phonon energy, Huang–Rhys factor, barrier or width is given. This isn't the light of a transition within Ag's own d or f shells, which wasn't calculated. The electron is taken from its band's edge, though by this method it first traps itself in this crystal, by 0.17 eV, which would lower the zero-phonon line by as much. In our tests of an earlier version of this method in GaN, emission peaks were 0.15 to 0.9 eV too low, or 4 to 26% of its gap.", "Where Ag has a partly filled d or f shell, its levels are less sure, since r²SCAN misplaces such a shell.", "A charge more negative than −1 would be unusual for this defect, and isn't counted. Its last electrons may be trapped on the host's atoms beside it. Whether a charge more negative than −1 is stable isn't known, since that turns on an energy that this method can't give.", "These numbers aren't settled, and are only for information. With the Fermi level at the valence-band top, the formation energy came out at 15.61 eV at a charge of −2 and 21.02 eV at −3. Counted from the valence-band top, the runs put the level (−1/−2) at 5.04 eV.", "With the Fermi level less than 0.49 eV above the valence-band top its energy is below zero, so it would form until it had pushed the Fermi level back.", "The size correction reaches 1.7 eV in the first supercell, so the energy at a charge of +3 is less sure. HSE06 often makes so wide a gap too narrow, by a few tenths of an eV or, in the widest, by over 2 eV, so levels may lie further from one edge or both than is given, and one just inside the true gap may be missed. The edges' error also passes into the formation energies of charged states, and of those with a shallow or localised carrier.", "The chemical potentials rest on energies at 0 K in r²SCAN, by our DFT code, of the elements, the host and any competing phases, each relaxed within its symmetry and searched for lower magnetic states in small cells. Those phases were picked from lists of known and predicted crystals by earlier calculations and learned potentials' estimates, so one may have been missed. Unmeasured cells that seem to be only the host with a little of the guest weren't counted."], "on HSE06": ["Our DFT code then relaxed the perfect cell and seven of the defect's structures in HSE06, on the same lattice. The perfect cell's atoms moved by up to 0.02 Å, which gained 0.10 eV, and the defect's structures were given the same moves beforehand. The valence-band top and the gap of 5.45 eV are HSE06's by our DFT code for the crystal's own cell, whose atoms were relaxed likewise, but on a k-mesh and with its symmetry kept. That widened the gap by 0.07 eV.", "The study in r²SCAN has these doubts. A charge more negative than −1 would be unusual for this defect, and isn't counted. Its last electrons may be trapped on the host's atoms beside it. Whether a charge more negative than −1 is stable isn't known, since that turns on an energy that this method can't give. The hybrid started only from its structures, so a level beside a charge of −2 isn't settled here either.", "At each structure's end our DFT code searched for a lower electronic state, with the net spin free. The atoms were held in that search, so it can miss a state that is lower only once they have moved. For the states that count it found none more than 0.03 eV lower.", "With r²SCAN, VASP also relaxed the states that are stable or nearly so in a larger supercell, of 144 atoms whose images lie 12.4 Å apart, and corrected them likewise. That changed their energies by 0.00 eV at +3, 0.00 eV at +2, 0.00 eV at +1, +0.03 eV at 0, +0.07 eV at −1, +0.07 eV at −2 and +0.11 eV at −3. HSE06 wasn't run in that cell, and its energies at those charges are given the same changes. Any other charge takes the change of the nearest one that was repeated.", "As the Fermi level rises through the gap, the defect's charge seems to go from +3 to +2, then +1, then −1, then −2. (+3/+2) lies 1.19 eV above the valence-band top and 4.26 eV below the conduction-band bottom. (+2/+1) lies 1.56 eV above the valence-band top and 3.89 eV below the conduction-band bottom. (+1/−1) lies 4.71 eV above the valence-band top and 0.74 eV below the conduction-band bottom. It takes more than one electron at once (negative U), and there the charge 0 lies 0.14 eV higher. (−1/−2) isn't settled, and came out 5.21 eV above the valence-band top and 0.24 eV below the conduction-band bottom.", "Counting from the valence-band top, the study from r²SCAN's energies, in HSE06's gap of 5.38 eV on r²SCAN's structure, has (+3/+2) at 1.29 eV; (+2/+1) at 1.63 eV; (+1/−1) at 4.57 eV; (−1/−2) at 5.04 eV. Not all of that study's levels are settled.", "At a charge of +1, it has 5 O at 2.13 to 2.43 Å and 1 Hf at 2.58 Å. At a charge of +2, with one unpaired electron and 38% of the atoms' spin on one Ag, it has 4 O at 2.07 Å. At a charge of +3, it has 4 O at 1.95 Å. At a charge of −1, it has 3 O at 2.12 to 2.49 Å, and one O atom has moved 0.9 Å away from it. At a charge of −2, with one unpaired electron and 52% of the atoms' spin on two Zr, it has 3 O at 2.15 to 2.53 Å and 1 Zr at 2.56 Å, and one O atom has moved 1.0 Å away from it.", "The defect's own relaxation in HSE06 gained 0.04 eV at +3, 0.02 eV at +2, 0.01 eV at +1, 0.01 eV at 0, 0.01 eV at −1, 0.02 eV at −2 and 0.03 eV at −3.", "At a charge of +2 the defect can capture an electron from the conduction-band bottom, which frees 3.89 eV. The atoms then move, by 8.3 amu^½ Å in mass-weighted distance, and give 1.43 eV to phonons, so the emission peaks at 2.46 eV. Of that relaxation, 0.32 eV is the correction for the cell's size, mostly for the ions' polarisation beyond it. The motion and its forces are only those within the cell. Any error in HSE06's gap passes into these energies. So this capture's relaxation probably includes a step from one well to another, which one pair of parabolas doesn't describe, and no phonon energy, Huang–Rhys factor, barrier or width is given. This isn't the light of a transition within Ag's own d or f shells, which wasn't calculated. This hybrid's light, as it's calculated here, wasn't checked against measurement.", "Where Ag has a partly filled d or f shell, its levels are less sure, since its starting structures and spins come from semilocal functionals, and a hybrid too can misplace such a shell. That near the conduction-band bottom, and at so high a charge, (−1/−2) may not lie in the gap at all, given the error of the correction for the cell's size.", "HSE06 often makes so wide a gap too narrow, by a few tenths of an eV or, in the widest, by over 2 eV, so levels may lie further from one edge or both than is given, and one just inside the true gap may be missed."], "on DD-RSH-CAM": ["Our DFT code then relaxed the perfect cell and seven of the defect's structures in DD-RSH-CAM, on the same lattice. The perfect cell's atoms moved by up to 0.06 Å, which gained 0.20 eV, and the defect's structures were given the same moves beforehand. The valence-band top and the gap of 6.53 eV are DD-RSH-CAM's by our DFT code for the crystal's own cell, whose atoms were relaxed likewise, but on a k-mesh and with its symmetry kept. That widened the gap by 0.14 eV. DD-RSH-CAM's share of exact exchange falls from 100% at short range to 21% at long range, which is the inverse of the crystal's electronic permittivity, and is half way between at 0.3 Å. Where a band edge is made of d levels whose shell isn't full, DD-RSH-CAM's gap can be far too wide: by 1 to 3 eV in the monoxides from MnO to NiO (Liu et al., 2020, J. Phys.: Condens. Matter 32, 015502). In our tests it is 0.7 eV too wide in TiO₂, whose shell is empty, and in LiCoO₂, whose cobalt has no moment, it is 6.5 eV where HSE06 gives 4.2.", "The study in r²SCAN has these doubts. A charge more negative than −1 would be unusual for this defect, and isn't counted. Its last electrons may be trapped on the host's atoms beside it. Whether a charge more negative than −1 is stable isn't known, since that turns on an energy that this method can't give. The hybrid started only from its structures, so a level beside a charge of −2 isn't settled here either.", "At each structure's end our DFT code searched for a lower electronic state, with the net spin free. The atoms were held in that search, so it can miss a state that is lower only once they have moved. For the states that count it found none more than 0.03 eV lower.", "With r²SCAN, VASP also relaxed the states that are stable or nearly so in a larger supercell, of 144 atoms whose images lie 12.4 Å apart, and corrected them likewise. That changed their energies by 0.00 eV at +3, 0.00 eV at +2, 0.00 eV at +1, +0.03 eV at 0, +0.07 eV at −1, +0.07 eV at −2 and +0.11 eV at −3. DD-RSH-CAM wasn't run in that cell, and its energies at those charges are given the same changes. Any other charge takes the change of the nearest one that was repeated.", "As the Fermi level rises through the gap, the defect's charge seems to go from +3 to +2, then +1, then −1, then −2, then −3. (+3/+2) lies 1.66 eV above the valence-band top and 4.87 eV below the conduction-band bottom. (+2/+1) lies 2.17 eV above the valence-band top and 4.36 eV below the conduction-band bottom. (+1/−1) lies 5.49 eV above the valence-band top and 1.04 eV below the conduction-band bottom. It takes more than one electron at once (negative U), and there the charge 0 lies 0.12 eV higher. (−1/−2) isn't settled, and came out 5.94 eV above the valence-band top and 0.58 eV below the conduction-band bottom. (−2/−3) isn't settled, and came out 6.33 eV above the valence-band top and 0.19 eV below the conduction-band bottom.", "Counting from the valence-band top, the study from r²SCAN's energies, in HSE06's gap of 5.4 eV, has (+3/+2) at 1.29 eV; (+2/+1) at 1.63 eV; (+1/−1) at 4.57 eV; (−1/−2) at 5.04 eV. That puts (+3/+2) 4.09 eV, (+2/+1) 3.75 eV, (+1/−1) 0.81 eV and (−1/−2) 0.34 eV below HSE06's conduction-band bottom. Not all of that study's levels are settled.", "At a charge of +1, it has 5 O at 2.13 to 2.45 Å and 1 Hf at 2.57 Å. At a charge of +2, with one unpaired electron and 38% of the atoms' spin on one Ag, it has 4 O at 2.06 Å. At a charge of +3, it has 4 O at 1.94 Å. At a charge of −1, it has 3 O at 2.12 to 2.48 Å, and one O atom has moved 0.9 Å away from it. At a charge of −2, with one unpaired electron and 55% of the atoms' spin on two Zr, it has 3 O at 2.15 to 2.53 Å and 1 Zr at 2.57 Å, and one O atom has moved 1.0 Å away from it.", "The defect's own relaxation in DD-RSH-CAM gained 0.12 eV at +3, 0.06 eV at +2, 0.03 eV at +1, 0.03 eV at 0, 0.05 eV at −1, 0.05 eV at −2 and 0.06 eV at −3.", "At a charge of +2 the defect can capture an electron from the conduction-band bottom, which frees 4.36 eV. The atoms then move, by 8.4 amu^½ Å in mass-weighted distance, and give 1.53 eV to phonons, so the emission peaks at 2.83 eV. Of that relaxation, 0.33 eV is the correction for the cell's size, mostly for the ions' polarisation beyond it. The motion and its forces are only those within the cell. Any error in DD-RSH-CAM's gap passes into these energies. So this capture's relaxation probably includes a step from one well to another, which one pair of parabolas doesn't describe, and no phonon energy, Huang–Rhys factor, barrier or width is given. This isn't the light of a transition within Ag's own d or f shells, which wasn't calculated. This hybrid's light, as it's calculated here, wasn't checked against measurement.", "Where Ag has a partly filled d or f shell, its levels are less sure, since its starting structures and spins come from semilocal functionals, and a hybrid too can misplace such a shell. That near the conduction-band bottom, and at so high a charge, (−2/−3) may not lie in the gap at all, given the error of the correction for the cell's size."]}, "run_times": ["HSE06 single point, with a search for lower states, in our DFT code, 2 runs (72 to 73 atoms): 277 to 518 s each on 8 vCPUs (AMD EPYC, Intel Xeon).", "HSE06 relaxation, with a search for lower states, in our DFT code, 8 runs (72 to 73 atoms): 307 to 1,935 s each on 8 vCPUs (AMD EPYC, Intel Xeon).", "HSE06 band edges of the host in our DFT code (12 atoms): 26 s on 16 vCPUs (AMD EPYC).", "HSE06 relaxation of the host's own cell in our DFT code (12 atoms): 180 s on 8 vCPUs (Intel Xeon).", "HSE06 band edges of the host in our DFT code (12 atoms): 40 s on 8 vCPUs (AMD EPYC).", "DD-RSH-CAM single point, with a search for lower states, in our DFT code, 2 runs (72 to 73 atoms): 738 to 923 s each on 8 vCPUs (AMD EPYC, Intel Xeon).", "DD-RSH-CAM relaxation, with a search for lower states, in our DFT code, 8 runs (72 to 73 atoms): 609 to 4,986 s each on 8 vCPUs (AMD EPYC, Intel Xeon).", "DD-RSH-CAM band edges of the host in our DFT code (12 atoms): 32 s on 16 vCPUs (AMD EPYC).", "DD-RSH-CAM relaxation of the host's own cell in our DFT code (12 atoms): 278 s on 8 vCPUs (Intel Xeon).", "DD-RSH-CAM band edges of the host in our DFT code (12 atoms): 132 s on 8 vCPUs (AMD EPYC).", "HSE06 single point of a reference in our DFT code (1 atoms): 16 s on 8 vCPUs (AMD EPYC).", "r²SCAN single point, with a search for lower states, in our DFT code, 6 runs (72 to 73 atoms): 38 to 125 s each on 8 vCPUs (AMD EPYC, Intel Xeon).", "r²SCAN single point of a reference in our DFT code (1 atoms): 4 s on 8 vCPUs (AMD EPYC).", "G₀W₀ of the host in our DFT code (12 atoms): 14 s on 16 vCPUs (AMD EPYC).", "G₀W₀ of a doped supercell in our DFT code, 3 runs (73 atoms): 97 to 254 s each on 16 vCPUs (AMD EPYC, Intel Xeon)."]}